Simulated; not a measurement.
{"formula": "Mn15Co4Ga", "space_group": "P4/mmm", "property": "Bader charges", "method": {"name": "r²SCAN, with Bader's analysis of the density", "program": "our DFT code", "known_error": "In our tests on over 100 crystals, our DFT code's and VASP's mean charges of an element differed by 0.01 e in the median, and by about 0.3 e at most, in perchlorates, where our DFT code's match a calculation with all the electrons."}, "notes": ["Sites are numbered by element in the order of the structure's list, and are given only where an element's atoms differ by 0.05 e or more.", "A Bader charge is not an oxidation state: in a salt it's usually smaller, and in an alloy it also counts how the atoms share the space.", "Our own script averages the atoms' charges, and gives any maximum of the density on a bond between two like atoms of a non-metal or metalloid to those atoms.", "Electrons between the atoms, as in an electride, count as an atom's unless the density has a maximum there.", "The remaining notes are on the crystal's structure and ground state.", "r²SCAN puts the magnetic metals Cr, Fe and Co too low in energy beside many of their compounds, so one that has been made can seem unstable, most of all where that element is among its competing phases.", "r²SCAN can give a metal moments that are too large, or that the real one lacks, and can choose the wrong order.", "r²SCAN's large moments on Mn made several metals' volumes over 5% too large in our tests."], "caution": "The crystal's structure or ground state is in some doubt; see the notes after the results.", "structure": {"cell": {"a": 4.122, "c": 15.614}, "sites": [["Mn", "1a", 0, 0, 0], ["Mn", "2e", 0, 0.5, 0.5], ["Mn", "2g", 0, 0, 0.2045], ["Mn", "2g", 0, 0, 0.4012], ["Mn", "4i", 0, 0.5, 0.1057], ["Mn", "4i", 0, 0.5, 0.3026], ["Co", "2h", 0.5, 0.5, 0.2029], ["Co", "2h", 0.5, 0.5, 0.4013], ["Ga", "1c", 0.5, 0.5, 0]], "relaxed_in": "r²SCAN", "starting_structure": "a calculated one from the Alexandria database"}, "values": {"mean_charges_e": {"Mn": 0.18, "Co": -0.54, "Ga": -0.51}, "charges_of_unlike_sites_e": {"Mn1": 0.09, "Mn2": 0.26, "Mn3": 0.03, "Mn4": 0.01, "Mn5": 0.23, "Mn6": 0.26}, "mean_basin_volumes_Å3": {"Mn": 12.8, "Co": 14.2, "Ga": 16.1}}, "ground_state": {"method": "r²SCAN", "program": "our DFT code", "energy_above_hull_meV_per_atom": 82, "magnetic_order": "ferrimagnetic"}, "notes_on_the_results": {"notes": ["The remaining notes are on the crystal's structure and ground state.", "The crystal's relaxation moved far from the starting structure."]}, "run_times": {"this_property": ["Our DFT code, r²SCAN single point with Bader charges (20 atoms, 768 k-points, spin-polarised): 2.4 min on 16 vCPUs (AMD EPYC)."]}}